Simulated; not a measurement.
{"formula": "BaIrSi2", "space_group": "C222_1", "property": "relaxed structure and formation energy", "method": {"name": "r²SCAN", "program": "dft", "known_error": "On alloys and other crystals with few anions or none in our tests, it missed measured formation enthalpies by 0.05 eV per atom and volumes by 1.5% on average. Its competing phases and elements may have used any of our builds. Put on one zero, their energies agreed within 0.13 meV per atom in nine of ten, but about one magnetic run in fifty ended in another state."}, "notes": ["A learned potential took the relaxation's first steps, and DFT finished it. No distortion of lower symmetry was looked for, except any that an order of spins or orbitals brings, so the crystal may be unstable against one.", "The values with spin–orbit coupling rest on a further run, with no atom moved. All the others leave it out.", "The hull is built from a list of measured and predicted phases of these elements, in the same method. Most of those were relaxed by a learned potential and then loosely by DFT, which in a few left the potential's cell as it was.", "In our tests the cohesive energies of 22 transition metals missed by 0.4 eV per atom on average, and a compound carries its elements' errors in proportion.", "The states at the Fermi level are averaged over about 0.1 eV.", "A label such as Ba1 counts that element's sites, in the structure's order.", "The formation energy is relative to bcc Ba, fcc Ir and diamond Si.", "Our list of phases has no other structure of this formula, so none was compared."], "values": {"formation_energy_eV_per_atom": -0.744, "energy_above_hull_meV_per_atom": 26, "cohesive_energy_eV_per_atom": 5.37, "band_gap_eV": 0.0, "states_at_fermi_level_per_eV_per_atom": 0.38, "unenhanced_sommerfeld_coefficient_mJ_per_K2_per_mol_of_atoms": 0.89, "density_g_per_cm3": 7.85, "volume_Å3_per_atom": 20.39, "magnetic_order": "none", "formation_energy_with_spin_orbit_eV_per_atom": -0.735, "band_gap_with_spin_orbit_eV": 0.0, "states_at_fermi_level_with_spin_orbit_per_eV_per_atom": 0.38, "dimensions_of_bonding": 3, "is_polar": false, "nearest_neighbours_Å": {"Ir–Si": 2.34, "Ba–Si": 3.29}, "neighbours": {"Ba1": "10 Si at 3.46 to 3.57 Å, 4 Ba at 3.51 Å and 2 Ir at 3.63 Å", "Ba2": "10 Si at 3.32 to 3.70 Å, 3 Ba (1 at 3.45 and 2 at 3.51 Å) and 4 Ir (2 at 3.46 and 2 at 3.52 Å)", "Ba3": "8 Si at 3.29 to 3.58 Å, 4 Ir (2 at 3.41 and 2 at 3.49 Å) and 3 Ba (1 at 3.45 and 2 at 3.51 Å) [2 more Si at 4.05 Å]", "Ir1": "4 Si (2 at 2.34 and 2 at 2.35 Å) and 4 Ba (2 at 3.49 and 2 at 3.52 Å)", "Ir2": "6 Si at 2.42 to 2.55 Å, 1 Ir at 2.84 Å and 3 Ba (1 at 3.41, 1 at 3.46 and 1 at 3.63 Å) [1 more Si at 3.61 Å]", "Si1": "2 Ir at 2.35 and 2.48 Å, 3 Si (1 at 2.42, 1 at 2.78 and 1 at 2.82 Å) and 4 Ba at 3.29 to 3.56 Å [2 more Si at 3.33 to 3.51 Å]", "Si2": "3 Ir (1 at 2.34 and 2 at 2.55 Å), 2 Si at 2.34 and 2.63 Å and 5 Ba at 3.35 to 3.69 Å [1 more Si at 3.33 Å]", "Si3": "3 Ir (1 at 2.42 and 2 at 2.47 Å), 3 Si (1 at 2.63, 1 at 2.78 and 1 at 2.82 Å) and 5 Ba at 3.31 to 3.70 Å [1 more Si at 3.51 Å]"}, "lowest_mixture_of_other_formulas": [{"formula": "BaIr2Si2", "space_group": "P2_1/c", "share_of_atoms": 0.625, "formation_energy_eV_per_atom": -0.958, "structure_is_from": "the Materials Project"}, {"formula": "BaSi2", "space_group": "Pnma", "share_of_atoms": 0.375, "formation_energy_eV_per_atom": -0.456, "structure_is_from": "the Materials Project"}], "energy_above_that_mixture_meV_per_atom": 26}, "structure": {"cell": {"a": 8.055, "b": 15.04, "c": 8.077}, "sites": [["Ba", "4a", 0.2403, 0, 0], ["Ba", "4b", 0, 0.6302, 0.25], ["Ba", "4b", 0, 0.8594, 0.25], ["Ir", "4a", 0.7631, 0, 0], ["Ir", "8c", 0.1236, 0.2802, 0.375], ["Si", "8c", 0.1029, 0.1161, 0.3591], ["Si", "8c", 0.1034, 0.3977, 0.1481], ["Si", "8c", 0.1651, 0.2291, 0.0871]], "relaxed_in": "r²SCAN", "before_relaxation": {"source": "a calculated one from the Open Quantum Materials Database", "space_group": "C222_1", "cell": {"a": 8.093, "b": 15.189, "c": 8.116}, "sites": [["Ba", "4a", 0.2381, 0, 0], ["Ba", "4b", 0, 0.6293, 0.25], ["Ba", "4b", 0, 0.858, 0.25], ["Ir", "4a", 0.7647, 0, 0], ["Ir", "8c", 0.1236, 0.2802, 0.3752], ["Si", "8c", 0.1025, 0.1166, 0.3596], ["Si", "8c", 0.1038, 0.3981, 0.148], ["Si", "8c", 0.1654, 0.2292, 0.0865]]}}, "notes_on_the_results": {"notes": ["The relaxed crystal is itself among the listed phases, one from OQMD.", "No lower state came from starting with parallel or opposed spins.", "Its Fermi level lies about 0.3 eV below a gap of about 0.4 eV, with 2 holes between them for every 24 atoms."]}, "run_times": {"relaxation_and_ground_state": ["The learned potential PET-MAD, first guess at the structure, which DFT may not use (24 atoms): 14 s on 4 vCPUs (AMD EPYC).", "r²SCAN single point, 2 runs (24 atoms): 36 s (72 k-points, light settings) and 61 s (3×3×3 k-mesh, spin-polarised) on 4 vCPUs (AMD EPYC).", "r²SCAN single point, 8 runs: from 14 s (24 atoms, 72 k-points, spin-polarised, light settings) to 34 s (48 atoms, 36 k-points, spin-polarised, light settings) on 16 vCPUs (AMD EPYC), summing to 3.2 min.", "r²SCAN relaxation (24 atoms, 90 k-points, 6 steps): 31 s on 16 vCPUs (AMD EPYC).", "r²SCAN single point with band energies (24 atoms, 90 k-points, bands at 100 k-points): 52 s on 16 vCPUs (AMD EPYC).", "r²SCAN single point with density of states (24 atoms, 36 k-points, 288-point k-mesh for the density of states): 26 s on 16 vCPUs (AMD EPYC).", "r²SCAN+SOC single point with density of states (24 atoms, 36 k-points, 288-point k-mesh for the density of states): 79 s on 16 vCPUs (AMD EPYC).", "Together these used 1.8 vCPU-hours."]}}